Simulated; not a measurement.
{"formula": "Pd12InGa3", "space_group": "P4/mmm", "property": "electric field gradients and quadrupole couplings", "method": {"name": "r²SCAN", "program": "our DFT code", "known_error": "In our tests on 74 crystals, 83 quadrupole couplings of various elements lay typically 10% from the measured ones, and within 25% four times in five, though small ones can be far off."}, "notes": ["The gradients are for atoms at rest. Vzz is the tensor's principal value of largest size. A coupling is the size of eQVzz/h, for the isotope's tabulated quadrupole moment Q (Stone, IAEA, INDC(NDS)-0833, 2021). A site's number counts its element's sites in the structure's order.", "Spin–orbit coupling is left out, which can move the gradients at and beside In. In our tests it moved some heavy elements' by next to nothing, and Bi's in Bi₂Se₃ by over half."], "caution": "Some of these results are doubtful; see the notes after them.", "structure": {"cell": {"a": 3.93, "c": 15.531}, "sites": [["Pd", "1a", 0, 0, 0], ["Pd", "1b", 0, 0, 0.5], ["Pd", "2g", 0, 0, 0.2551], ["Pd", "4i", 0, 0.5, 0.1327], ["Pd", "4i", 0, 0.5, 0.3775], ["In", "1c", 0.5, 0.5, 0], ["Ga", "1d", 0.5, 0.5, 0.5], ["Ga", "2h", 0.5, 0.5, 0.2547]], "relaxed_in": "r²SCAN", "starting_structure": "a calculated one from the Alexandria database"}, "values": {"sites": {"Pd1": {"Vzz_1e21_V_per_m2": -5.36, "asymmetry": 0.0, "isotope": "105Pd", "quadrupole_coupling_size_MHz": 85.5, "highest_NQR_line_MHz": 25.7}, "Pd2": {"Vzz_1e21_V_per_m2": -3.61, "asymmetry": 0.0, "isotope": "105Pd", "quadrupole_coupling_size_MHz": 57.7, "highest_NQR_line_MHz": 17.3}, "Pd3": {"Vzz_1e21_V_per_m2": -3.72, "asymmetry": 0.0, "isotope": "105Pd", "quadrupole_coupling_size_MHz": 59.3, "highest_NQR_line_MHz": 17.8}, "Pd4": {"Vzz_1e21_V_per_m2": -4.35, "asymmetry": 0.06, "isotope": "105Pd", "quadrupole_coupling_size_MHz": 69.4, "highest_NQR_line_MHz": 20.8}, "Pd5": {"Vzz_1e21_V_per_m2": -5.01, "asymmetry": 0.32, "isotope": "105Pd", "quadrupole_coupling_size_MHz": 80.0, "highest_NQR_line_MHz": 23.5}, "In": {"Vzz_1e21_V_per_m2": 0.97, "asymmetry": 0.0, "isotope": "115In", "quadrupole_coupling_size_MHz": 18.0, "highest_NQR_line_MHz": 3.01}, "Ga1": {"Vzz_1e21_V_per_m2": -0.09, "asymmetry": 0.0, "Vzz_axis": "along c", "isotope": "69Ga", "quadrupole_coupling_size_MHz": 0.383, "highest_NQR_line_MHz": 0.191}, "Ga2": {"Vzz_1e21_V_per_m2": -0.19, "asymmetry": 0.0, "Vzz_axis": "along c", "isotope": "69Ga", "quadrupole_coupling_size_MHz": 0.804, "highest_NQR_line_MHz": 0.402}}}, "ground_state": {"method": "r²SCAN", "program": "our DFT code", "energy_above_hull_meV_per_atom": 56, "magnetic_order": "none"}, "notes_on_the_results": {"notes": ["At Ga1, a coarser mesh of k-points changes the gradient by 29%.", "At Ga2, a coarser mesh of k-points changes the gradient by 16%.", "By Löwdin's projections, Ga1's p orbital along the axis of Vzz holds 0.68 electrons, and the two across it 0.69 each on average; Ga2's p orbital along the axis of Vzz holds 0.69 electrons, and the two across it 0.69 each on average. These counts move charge from anions to cations, so they compare only between sites with like neighbours, and to about 0.03 electron. In our tests an imbalance of under 0.2 electron followed the gradient poorly.", "The gradient at Pd1, Pd2, Pd3, Pd4 and Pd5 is what is left of large parts that cancel. In our repeats of gradients over 0.3 × 10²¹ V/m² that passed our other checks, our DFT code's and VASP's sizes differed by over a quarter at 3 of 36 sites of Pd and 12 of 55 of Pt.", "At Pd1, Pd2, Pd3, Pd4, Pd5 and In, a coarser mesh of k-points may change the gradient by up to a quarter, or by 0.04 × 10²¹ V/m² where it is small."]}, "run_times": {"this_property": ["Our DFT code, r²SCAN single point with electric field gradients (16 atoms, 768 k-points): 26 s on 16 vCPUs (Intel Xeon).", "Our DFT code, r²SCAN single point with electric field gradients (16 atoms, 392 k-points): 82 s on 4 vCPUs (Intel Xeon).", "Our DFT code, r²SCAN single point (16 atoms, 864 k-points): 44 s on 16 vCPUs (Intel Xeon).", "Together these used 24 vCPU-minutes."]}}